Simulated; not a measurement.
{"formula": "MnTiVSe2S2", "space_group": "Cm", "property": "electronic permittivity and Born charges", "method": {"name": "HSE06 perturbation theory, with the ions held, on the structure from r²SCAN, in its magnetic order and averaged over that order's domains", "program": "dft", "known_error": "In our tests of HSE06 on 15 magnetic insulators, beside four in which it gave no value or didn't finish, the electronic permittivity was typically 6% from the measured one, and no crystal's mean error was much over 10%, except in two compounds of Eu, whose values were 20 and 51% too high."}, "notes": ["The indices and the reflectance, at normal incidence, hold well below the gap and above the vibrations, and the polarisability is by Clausius and Mossotti's relation. A single permittivity is a mean over directions, and the single index and the reflectance follow from the mean electronic permittivity. The principal indices are listed lowest first, and the birefringence is their spread.", "Tensors have x along a and y in the plane of a and b, and a Born tensor is that of the atom at its site's listed position, with a row for each direction of the field. An element's sites are numbered in the structure's order.", "The structure's stability wasn't tested in HSE06.", "The remaining notes are on the crystal's structure and ground state.", "r²SCAN can choose the wrong magnetic order, or give one to a crystal that really has none."], "caution": "Some of these results are doubtful; see the notes after them.", "structure": {"cell": {"a": 13.544, "b": 3.576, "c": 6.207, "beta": 116.62}, "sites": [["Mn", "2a", 0, 0, 0], ["Ti", "2a", 0.2604, 0, 0.2179], ["V", "2a", 0.748, 0, 0.7925], ["Se", "2a", 0.3682, 0, 0.7051], ["Se", "2a", 0.6399, 0, 0.3158], ["S", "2a", 0.1303, 0, 0.8142], ["S", "2a", 0.8782, 0, 0.2145]], "relaxed_in": "r²SCAN", "starting_structure": "a calculated one from the Open Quantum Materials Database"}, "values": {"electronic_permittivity": 11.7, "refractive_index": 3.43, "principal_refractive_indices": [3.059, 3.343, 3.83], "birefringence": 0.77, "reflectance_below_the_gap": 0.3, "electronic_polarisability_Å3_per_formula_unit": 25.1, "electronic_permittivity_tensor": [[9.88, 0, -0.82], [0, 14.7, 0], [-0.82, 0, 10.7]], "born_charges_e": [{"site": "Mn", "mean": 2.71, "tensor": [[3.55, 0, 0.85], [0, 2.51, 0], [0.84, 0, 2.08]]}, {"site": "Ti", "mean": 4.91, "tensor": [[3.11, 0, -0.4], [0, 7.57, 0], [-0.57, 0, 4.06]]}, {"site": "V", "mean": -0.07, "tensor": [[0.34, 0, -0.06], [0, -0.89, 0], [-0.33, 0, 0.33]]}, {"site": "Se1", "mean": -2.18, "tensor": [[-1.58, 0, -0.32], [0, -2.13, 0], [-0.12, 0, -2.83]]}, {"site": "Se2", "mean": -2.42, "tensor": [[-1.91, 0, -0.03], [0, -3.46, 0], [-0.14, 0, -1.88]]}, {"site": "S1", "mean": -1.06, "tensor": [[-1.37, 0, -0.26], [0, -0.54, 0], [-0.15, 0, -1.28]]}, {"site": "S2", "mean": -1.89, "tensor": [[-2.13, 0, 0.22], [0, -3.07, 0], [0.45, 0, -0.47]]}]}, "ground_state": {"method": "r²SCAN", "program": "dft", "energy_above_hull_meV_per_atom": 0, "magnetic_order": "antiferromagnetic"}, "notes_on_the_results": {"notes": ["Those differ slightly, which adds to the error of any difference between the runs, and can by itself fail a check.", "The field's first k-mesh was too coarse, so HSE06's response is from a finer one.", "Where the gap without exact exchange is narrow or closed, as it is here, HSE06's electronic permittivity can be far off.", "The remaining notes are on the crystal's structure and ground state.", "In its magnetic order, a distortion shifts atoms by up to 0.01 Å, which is averaged out in the structure that is given.", "Without a U, the gap in r²SCAN of a compound with moments on an open d shell can be several times too narrow."]}, "run_times": {"this_property": ["HSE06 single point (14 atoms, 36 k-points, spin-polarised): 72 s on 16 vCPUs (Intel Xeon).", "HSE06 DFPT permittivity and Born charges with their ground state (14 atoms, 36 k-points, spin-polarised): 48 min on 32 vCPUs (Intel Xeon).", "PBEsol+U single point, 8 runs (14 atoms, spin-polarised): from 9 s (3×3×3 k-mesh, light settings) to 34 s (48 k-points) on 4 vCPUs (AMD EPYC), summing to 2.6 min.", "PBEsol+U single point (14 atoms, 180 k-points, spin-polarised): 25 s on 16 vCPUs (Intel Xeon).", "PBEsol+U search for the lowest filling of the orbitals, 2 runs (14 atoms, 8 k-points, spin-polarised, light settings): 5 to 13 s each on 4 vCPUs (AMD EPYC).", "PBEsol+U single point with band energies, 3 runs (14 atoms, 180 k-points, spin-polarised): from 34 s (bands at 15 k-points) to 89 s (bands at 260 k-points) on 16 vCPUs (Intel Xeon), summing to 3.2 min.", "HSE06 DFPT permittivity and Born charges with their ground state (14 atoms, 140 k-points, further k-points of its own for the field's response, spin-polarised): 3.5 h on 32 vCPUs (Intel Xeon).", "Together these used 140 vCPU-hours."]}}